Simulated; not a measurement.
{"formula": "NaBr", "space_group": "Fm-3m", "property": "sound speeds, the Debye temperature, and rough estimates of the thermal conductivity", "method": {"name": "Christoffel's equation for sound, starting from the crystal as relaxed in SCAN", "program": "VASP 6.6.1", "run_in": "SCAN", "by_quantity": ["Debye temperature, longitudinal speed of sound, transverse speed of sound: SCAN, from the elastic constants"], "in_general": "The elastic constants, from strained cells in the ground state's own method, give the speeds and the Debye temperature. Cahill's model gives the conductivity of a glass, and Slack's formula a rough one for the crystal, with no scattering calculated and the anharmonicity guessed from Poisson's ratio. In our test on 51 measured crystals, with r²SCAN's elastic constants, Slack's was typically off by a factor of 2.6, either way. The ground state's own program gives the stresses. Our own scripts fit the elastic constants to them, and apply the published formulas.", "as_run": ["VASP left the PAW compensation charge out of the functional (LNOAUGXC), except in each run's rough start in PBEsol.", "The strained cells have a finer grid for the orbitals than the relaxation had (PREC = Accurate)."]}, "structure": {"cell": {"a": 5.91}, "sites": [["Na", "4a", 0, 0, 0], ["Br", "4b", 0.5, 0.5, 0.5]], "relaxed_in": "SCAN", "starting_structure": "a measured one from the Crystallography Open Database"}, "values": {"longitudinal_sound_speed_of_a_polycrystal_in_km/s": 3.57, "shear_sound_speed_of_a_polycrystal_in_km/s": 2.05, "Debye_mean_of_the_sound_speeds_in_km/s": 2.26, "highest_sound_speed_in_any_direction_in_km/s": 3.89, "lowest_sound_speed_in_any_direction_in_km/s": 1.82, "acoustic_impedance_of_a_polycrystal_in_MRayl": 11.7, "Debye_temperature_from_the_elastic_constants_in_K": 227, "least_lattice_thermal_conductivity_at_300_K_by_Cahill's_model_in_W/(m_K)": 0.47, "lattice_thermal_conductivity_at_300_K_by_Slack's_formula_in_W/(m_K)": 5.3}, "notes_on_the_results": {"notes": ["Sound, from the elastic constants by VASP's SCAN: in a polycrystal 3.57 km/s lengthwise and 2.05 in shear, from a bulk modulus of 23.3 GPa, a shear modulus of 13.9 GPa and a density of 3.28 g/cm³. Its acoustic impedance is 11.7 MRayl.", "The three waves' speeds in km/s are 3.89, 1.82 and 1.82 along a. Over all directions they range from 1.82 to 3.89.", "Debye temperature: 227 K, from a mean speed of 2.26 km/s, which is over the single crystal's directions and weights the slowest waves most.", "Cahill's model gives 0.47 W/(m K) at 300 K for the conductivity that its lattice would have as a glass, which is roughly the least that it could have.", "Slack's formula gives 5.3 W/(m K) at 300 K, for 2 atoms in the primitive cell and a Grüneisen parameter of 1.51, which is only guessed from Poisson's ratio, 0.25. No scattering of phonons was calculated.", "VASP left the PAW compensation charge out of the functional (LNOAUGXC), except in each run's rough start in PBEsol. The crystal was first relaxed again with that setting, which made its volume 0.8% larger. This calculation doesn't test the error that LNOAUGXC itself brings.", "The strained cells have a finer grid for the orbitals than the relaxation had (PREC = Accurate).", "Each strained cell's stress is from a further run on its relaxed atoms, which was restarted until that stress changed by under 0.004 GPa."]}, "run_times": {"this_calculation": ["VASP, SCAN single point for the elastic constants, 4 runs (2 atoms): from 39 s (5×5×5 k-mesh, light settings) to 3.2 min (7×7×7 k-mesh, restarted until its stress was steady) on 4 vCPUs (AMD EPYC), summing to 6.8 min.", "The learned potential PET-OMat, finite-difference Hessian to precondition DFT's relaxation for the elastic constants, 3 runs (2 atoms): 1 to 12 s each on 4 vCPUs, summing to 15 s.", "VASP, SCAN relaxation for the elastic constants (2 atoms, 5×5×5 k-mesh, 3 steps): 3.0 min on 4 vCPUs (AMD EPYC).", "VASP, SCAN relaxation in a fixed cell for the elastic constants, 2 runs (2 atoms, 7×7×7 k-mesh, 1 step): 86 s to 2.5 min each on 4 vCPUs (Intel Xeon).", "Together these used 56 vCPU-minutes."]}}